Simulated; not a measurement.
{"formula": "Sc3Pd12In", "space_group": "P4/mmm", "property": "orbital make-up of the electronic states", "method": {"name": "r²SCAN, with Löwdin's projections of the states", "program": "our DFT code", "known_error": "In our tests on 61 crystals, our DFT code and VASP agreed within 0.05 eV on a centre and 1 point on a share nine times in ten, but another choice of orbitals often changes a share by 10 to 60% of itself, and typically moves a centre by 0.1 eV, or by 0.3 for an early metal's d and 0.7 for a metal's p."}, "notes": ["Our DFT code projects the states on free atoms' orbitals, made orthogonal by Löwdin's method, and our own script averages over energy, so counts and shares are approximate.", "A shell's centre is the mean energy of the middle 80% of its filled states, over all its element's atoms, and its marks are the means around their 10% and 90% points. Its count includes its share of the bonds, so a formally empty shell has one too.", "Energies are from the Fermi level, and states are counted down to −12 eV, or −17 for Sc 3d, In 5s and In 5p. A shell may have gaps between its marks, so its centre is a mean and needn't be a level. Weight in a distant band can pull a mark far out, and the centre too.", "Densities of states are of both spins, and are converged to about 5%, except beside narrow peaks and in dips. Those at the Fermi level are averaged over about 0.1 eV, so beside a steep edge they take in its tail.", "The rest of the states lies in shells that aren't named, such as most elements' outer s, or in no orbital, as between the atoms. Most metals' empty p shells aren't projected on, so their neighbours' counts and shares take in part of that weight.", "The d shell of Sc is wide enough to take in part of the neighbours' states, so its weight in the filled states and at the Fermi level can be too high.", "These states are calculated without spin–orbit coupling, which would split In 5p."], "values": {"filled_shells": {"Sc 3d": {"electrons_per_atom": 1.7, "centre_eV": -2.56, "lower_mark_eV": -4.5, "upper_mark_eV": -0.4}, "Pd 4d": {"electrons_per_atom": 9.3, "centre_eV": -2.66, "lower_mark_eV": -4.3, "upper_mark_eV": -0.9}, "In 5s": {"electrons_per_atom": 1.2, "centre_eV": -5.62, "lower_mark_eV": -7.8, "upper_mark_eV": -0.5}, "In 5p": {"electrons_per_atom": 1.9, "centre_eV": -3.69, "lower_mark_eV": -5.5, "upper_mark_eV": -1.1}}, "states_at_the_fermi_level_per_eV_per_atom": 0.62, "mean_states_per_eV_per_atom_in_ranges_from_the_fermi_level": {"−1.5 to 0 eV": 1.12, "−0.3 to 0 eV": 0.91, "0 to 0.3 eV": 0.38, "0 to 1.5 eV": 0.19}, "shares_at_the_fermi_level_percent": {"Pd 4d": 66, "Sc 3d": 11, "In 5p": 2, "In 5s": 1, "the rest": 20}, "states_at_the_fermi_level_per_eV_per_atom_of_its_element": {"Sc 3d": 0.37, "Pd 4d": 0.54, "In 5s": 0.14, "In 5p": 0.2}}, "structure": {"cell": {"a": 3.978, "c": 15.944}, "sites": [["Sc", "1a", 0, 0, 0], ["Sc", "2g", 0, 0, 0.2496], ["Pd", "1c", 0.5, 0.5, 0], ["Pd", "1d", 0.5, 0.5, 0.5], ["Pd", "2h", 0.5, 0.5, 0.2484], ["Pd", "4i", 0, 0.5, 0.1241], ["Pd", "4i", 0, 0.5, 0.3728], ["In", "1b", 0, 0, 0.5]], "relaxed_in": "r²SCAN", "starting_structure": "a calculated one from the Alexandria database"}, "ground_state": {"method": "r²SCAN", "program": "our DFT code", "energy_above_hull_meV_per_atom": 3, "magnetic_order": "none"}, "notes_on_the_results": {"notes": ["Within 1.5 eV of the Fermi level the density of states, per eV and atom and averaged over about 0.1 eV, is highest (2.05) at the lower end of that range. Within 1.5 eV of the Fermi level it is lowest (0.10) at +1.15 eV."]}, "run_times": {"this_property": ["Our DFT code, r²SCAN single point with density of states (16 atoms, 243 k-points, 1,445-point k-mesh for the density of states): 48 s on 16 vCPUs (AMD EPYC)."]}}